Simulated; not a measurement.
{"formula": "BaSn(AsO4)2", "space_group": "C2/m", "property": "effective masses", "method": {"name": "r²SCAN without spin–orbit coupling or phonons, as the bare bands' conductivity masses, averaged over each edge's carriers at 300 K", "program": "The DFT code and BoltzTraP2 26.3.1", "known_error": "In our tests against HSE06 with spin–orbit coupling, r²SCAN's mean masses were 8% off for the electrons of 12 semiconductors and 13% off for the holes of nine, which were mostly too light."}, "notes": ["A carrier's mass is the harmonic mean over directions.", "The distance to the next band is the least at one k-point, among the states within 0.1 eV of the edge.", "Coordinates of k are in the reciprocal axes of the conventional cell.", "The remaining notes are on the crystal's structure and ground state.", "The gap in r²SCAN is typically 20 to 30% too narrow, by our tests."], "structure": {"cell": {"a": 8.316, "b": 5.51, "c": 7.994, "beta": 94.67}, "sites": [["Ba", "2a", 0, 0, 0], ["Sn", "2c", 0, 0, 0.5], ["As", "4i", 0.3735, 0, 0.7067], ["O", "4i", 0.2425, 0, 0.5352], ["O", "4i", 0.3092, 0, 0.8977], ["O", "8j", 0.0078, 0.249, 0.3077]], "relaxed_in": "r²SCAN", "starting_structure": "a calculated one, made by putting other elements into a structure from the Materials Project or the Crystallography Open Database and relaxing it with the learned potential PET-OMat"}, "values": {"electron_mass_mₑ": 0.48, "electron_masses_by_direction_mₑ": {"along b": 0.39, "at 2° from a": 0.52, "at 2° from the normal to the ab plane": 0.58}, "electron_density_of_states_mass_mₑ": 0.48, "effective_density_of_conduction_states_at_300_K_per_cm3": 8.3e+18, "conduction_bottom_at": "Γ", "distance_to_the_next_conduction_band_eV": 2.33, "hole_mass_mₑ": 2.6, "hole_masses_by_direction_mₑ": {"along b": 1.7, "at 10° from [10−1]": 2.2, "at 8° from [101]": 13}, "hole_density_of_states_mass_mₑ": 3.4, "effective_density_of_valence_states_at_300_K_per_cm3": 1.6e+20, "valence_top_at": "zone-boundary point k = (1, 0, 0)", "distance_to_the_next_valence_band_eV": 0.01}, "ground_state": {"method": "r²SCAN", "program": "dft", "energy_above_hull_meV_per_atom": 0, "magnetic_order": "none"}, "run_times": {"this_property": ["r²SCAN single point with band energies (12 atoms, 48 k-points, bands at 82 k-points): 14 s on 4 vCPUs (AMD EPYC).", "r²SCAN single point with band energies, 4 runs (12 atoms, 48 k-points): from 8 s (bands at 255 k-points) to 16 s (bands at 295 k-points) on 16 vCPUs (AMD EPYC), summing to 50 s.", "BoltzTraP2, band interpolation and Boltzmann transport (12 atoms, 5 bands, 592 irreducible k-points): 8 s on 4 vCPUs (AMD EPYC).", "Together these used 15 vCPU-minutes."]}}